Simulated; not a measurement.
{"formula": "Ti2Ir3Ga2", "space_group": "R-3m", "property": "plasma frequency and Fermi velocity", "method": {"name": "r²SCAN", "program": "The DFT code and BoltzTraP2 26.3.1", "known_error": "In our tests on 28 metals, its plasma frequencies missed the measured ones by 13% in the median and were mostly too high, most of all in the magnets Fe and FeSn, at 1.7 and 2.6 times the measured."}, "notes": ["BoltzTraP2 interpolated the bands from 213 irreducible k-points. The sums over the Fermi surface are at 300 K, without spin–orbit coupling. The plasma frequency is Drude's, unscreened. All electrons are taken to have one mean free path λ, which isn't calculated. Correlations that make electrons heavier are left out."], "values": {"plasma_frequency_eV": 3.57, "rms_fermi_velocity_1e5_m_per_s": 5.46, "resistivity_times_mean_free_path_1e-16_ohm_m2": 22.0, "lowest_plasma_frequency_eV": 3.26, "highest_plasma_frequency_eV": 4.1, "resistivity_times_mean_free_path_along_best_axis_1e-16_ohm_m2": 17.2, "resistivity_times_mean_free_path_along_worst_axis_1e-16_ohm_m2": 25.6}, "structure": {"cell": {"a": 4.325, "c": 20.324}, "sites": [["Ti", "6c", 0, 0, 0.3848], ["Ir", "3a", 0, 0, 0], ["Ir", "6c", 0, 0, 0.2544], ["Ga", "6c", 0, 0, 0.1295]], "relaxed_in": "r²SCAN", "starting_structure": "a calculated one from the Alexandria database"}, "ground_state": {"method": "r²SCAN", "program": "dft", "energy_above_hull_meV_per_atom": 86, "magnetic_order": "none"}, "notes_on_the_results": {"notes": ["The plasma frequency is 3.26 eV in the ab plane and 4.10 along c, with a root mean square of 3.57. On their own k-mesh, these sums have 0.26 states per eV and atom at the Fermi level.", "The resistivity times λ is 25.6 × 10⁻¹⁶ Ω m² in the ab plane and 17.2 along c, with a harmonic mean of 22.0."]}, "run_times": {"this_property": ["r²SCAN single point with band energies, 2 runs (7 atoms, 500 k-points): 23 s (bands at 98 k-points) and 25 s (bands at 213 k-points) on 4 vCPUs (Intel Xeon).", "r²SCAN single point with band energies (7 atoms, 500 k-points, bands at 320 k-points): 11 s on 16 vCPUs (Intel Xeon).", "BoltzTraP2, band interpolation and Boltzmann transport, 2 runs (7 atoms, 3 bands): 5 s (98 irreducible k-points) and 5 s (213 irreducible k-points) on 4 vCPUs (AMD EPYC).", "Together these used 6.8 vCPU-minutes."]}}